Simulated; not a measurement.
{"formula": "Ce3PuO8", "space_group": "Cmmm", "property": "refractive index and optical absorption", "method": {"name": "r²SCAN by independent particles, moved to HSE06's gap, without excitons, local fields, phonons or spin–orbit coupling", "program": "dft", "known_error": "We have no test on magnets, and in our tests on 54 other crystals with direct gaps over 1.2 eV, it missed the refractive index measured below the gap by 3% on average."}, "notes": ["Spin–orbit coupling, which is left out, splits a partly filled f shell, and may change the gap and this spectrum markedly.", "The onsets share the error of HSE06's gap. We have no test on such magnets, and in our tests on four magnetic dioxides of actinides HSE06 missed the measured gap by 0.3 eV on average.", "The remaining notes are on the crystal's structure and ground state.", "A partly filled 5f shell has several states in r²SCAN, and a calculation can end in one that is up to 0.1 eV per atom above the lowest, with another gap and another ranking of the magnetic orders.", "r²SCAN puts the filled 5f levels of plutonium too high and the empty ones too low, so the real gap may be much wider than r²SCAN's, as it was by 1.5 to 2 eV in our tests of three dioxides.", "With spin–orbit coupling a gap in r²SCAN is usually too narrow, so it needn't be nearer the real one than the gap without.", "r²SCAN can choose the wrong magnetic order, or give one to a crystal that really has none."], "caution": "Some of these results are doubtful; see the notes after them.", "structure": {"cell": {"a": 7.667, "b": 10.878, "c": 3.835}, "sites": [["Ce", "2a", 0, 0, 0], ["Ce", "4f", 0.25, 0.25, 0.5], ["Pu", "2b", 0.5, 0, 0], ["O", "4j", 0, 0.1249, 0.5], ["O", "4j", 0, 0.375, 0.5], ["O", "8p", 0.2473, 0.376, 0]], "relaxed_in": "r²SCAN", "starting_structure": "a calculated one, made by putting other elements into a structure from the Materials Project or the Crystallography Open Database and relaxing it with the learned potential PET-OMat"}, "values": {"refractive_index_at_long_wavelengths": 2.37, "electronic_permittivity": 5.61, "refractive_index_at_589_nm": 2.5, "refractive_index_at_589_nm_by_polarisation": {"along a": 2.51, "along b": 2.53, "along c": 2.46}, "birefringence_at_long_wavelengths": 0.043, "birefringence_at_589_nm": 0.07, "abbe_number": null, "onset_of_direct_absorption_at_1_per_μm_eV": 2.88, "onset_above_band_gap_eV": 0.25, "onset_of_direct_absorption_at_10_per_μm_eV": 3.12, "direct_absorption_at_589_nm_per_μm": 0, "efficiency_of_an_ideal_solar_cell_0.5_μm_thick_by_direct_absorption_percent": 5.9}, "ground_state": {"method": "r²SCAN", "program": "dft", "energy_above_hull_meV_per_atom": 4, "magnetic_order": "ferromagnetic"}, "notes_on_the_results": {"notes": ["Every transition is moved up by 1.73 eV, which makes the least direct gap 2.71 eV, as in HSE06. The band gap in HSE06 is 2.64 eV, and without phonons nothing is absorbed between the two.", "The transition across r²SCAN's least direct gap, at Γ, is forbidden or nearly so: its Kane energy 2|p|²/m is under 0.01 eV. The first transition at that point whose mean Kane energy is 1 eV or more lies 2.25 eV higher.", "Some polarisation reaches 1 per μm at 2.80 eV, and at 3.03 eV all of them do, a spread of 0.22 eV. By axis, it is first reached at 2.92 eV along a, 2.80 eV along b and 3.03 eV along c.", "Up to 10 eV, the mean ε₂, smoothed by 0.1 eV, has peaks of 2.7 at 3.3 eV, 8.3 at 4.7 eV and 3.1 at 9.7 eV.", "The mean index rises by 0.1365 from 656 to 486 nm, for an Abbe number of 11.0, which doesn't count, since the crystal absorbs at or near those wavelengths.", "Sunlight (AM1.5G) offers 4.6 mA/cm² above the band gap of 2.64 eV, of which a film 500 nm thick on a mirror, with no reflection at its front, absorbs 2.8 by direct transitions. With only the radiative loss of a perfect absorber with that gap, a film's efficiency would be 5.9%. That is as uncertain as the absorption near the edge.", "The shift exceeds the gap that it corrects, so the strength of the absorption near the edge is uncertain. Where that absorption is strong, the index is uncertain too, even at long wavelengths. In a magnet one shift for all transitions is crude, and those within an ion's own shell, which colour many such crystals, are missing. With Pu, spin–orbit coupling could lower the edge by anything from almost nothing to about 1.2 eV, and no value from this spectrum is corrected for that. If p, d or f levels of Pu form a band edge, spin–orbit coupling mixes them, which can brighten a weak or forbidden transition, though not one that parity forbids, and can shrink the spread between polarisations. r²SCAN misplaces the f levels of Ce and Pu, so the transitions from or to them are unreliable.", "The remaining notes are on the crystal's structure and ground state.", "The ground state's moments on plutonium are the spins alone, without the orbital moments that spin–orbit coupling brings. The real moments on plutonium, and their order, may be quite different, or they may vanish."]}, "run_times": {"this_property": ["HSE06 single point with band energies, 2 runs (12 atoms, 54 k-points, bands at 8 k-points, spin-polarised): 3.8 to 5.2 min each on 16 vCPUs.", "PBEsol+U single point, 2 runs (12 atoms, 16 k-points, spin-polarised): 12 s each on 4 vCPUs.", "PBEsol+U search for the lowest filling of the orbitals (12 atoms, 16 k-points, spin-polarised, light settings): 2.0 min on 4 vCPUs (Intel Xeon Platinum 8259CL).", "r²SCAN single point with independent-particle optics, 2 runs (12 atoms, 320 k-points, spin-polarised): 98 s (1 k-point for the optics, 64 empty bands) and 9.9 min (84 empty bands, k·p interpolation between the k-points) on 16 vCPUs (Intel Xeon).", "Together these used 5.6 vCPU-hours."]}}